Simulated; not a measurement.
{"formula": "LaMg2Sb2", "space_group": "I4/mmm", "property": "Bader charges", "method": {"name": "r²SCAN+rVV10, with Bader's analysis of the density", "program": "our DFT code", "known_error": "In our tests on over 100 crystals, our DFT code's and VASP's mean charges of an element differed by 0.01 e in the median, and by about 0.3 e at most, in perchlorates, where our DFT code's match a calculation with all the electrons."}, "notes": ["A Bader charge is not an oxidation state: in a salt it's usually smaller, and in an alloy it also counts how the atoms share the space.", "Our own script averages the atoms' charges, and gives any maximum of the density on a bond between two like atoms of a non-metal or metalloid to those atoms.", "Electrons between the atoms, as in an electride, count as an atom's unless the density has a maximum there.", "The values leave out spin–orbit coupling."], "caution": "The crystal's structure or ground state is in some doubt; see the notes after the results.", "structure": {"cell": {"a": 4.33, "c": 14.26}, "sites": [["La", "2a", 0, 0, 0], ["Mg", "4d", 0, 0.5, 0.25], ["Sb", "4e", 0, 0, 0.3822]], "relaxed_in": "r²SCAN+rVV10", "starting_structure": "a calculated one from the Alexandria database"}, "values": {"mean_charges_e": {"La": 1.45, "Mg": 1.52, "Sb": -2.25}, "mean_basin_volumes_Å3": {"La": 26.6, "Mg": 7.2, "Sb": 46.4}}, "ground_state": {"method": "r²SCAN+rVV10", "program": "our DFT code", "energy_above_hull_meV_per_atom": 105, "magnetic_order": "antiferromagnetic", "kind_of_order_is_decided_in_this_method": false}, "notes_on_the_results": {"notes": ["The remaining notes are on the crystal's structure and ground state.", "Another structure of this formula, one from Alexandria in space group P-3m1, lies 105 meV per atom below the crystal.", "The magnetic order is undecided, since the lowest states are too close to rank with confidence. Only some starts reach its moments, and DFT often gives such a metal moments that the real one lacks, so this one's may not be real."]}, "run_times": {"this_property": ["Our DFT code, r²SCAN+rVV10 single point with Bader charges (10 atoms, 392 k-points, spin-polarised): 40 s on 16 vCPUs (Intel Xeon)."]}}